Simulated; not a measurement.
{"title": "Infrared bands of the groups that end AlN(0001), with OH on three in four of the top Al atoms and H₂O on the rest", "sort": "a face's ending", "surface": "AlN(0001), with OH on three in four of the top Al atoms and H₂O on the rest", "series": [{"series": "faces that are ended with OH", "what_changes": "the surface", "here": "AlN(0001), with OH on three in four of the top Al atoms and H₂O on the rest"}], "method": {"structures": "The slab was cut from the bulk crystal, with 4 bilayers, and H on three in four of the back's N atoms, which fills its bands. The lowest 2 bilayers and those H are held. The top's arrangement is the lowest in DFT of several that annealing with the learned potential PET-MAD-S proposed. The slab is undoped, so the field of the crystal's spontaneous polarisation isn't screened by carriers. Its lowest empty level lies at its back, which narrows its gap and can take an adsorbate's electron. r²SCAN+rVV10 in our DFT code relaxed the slab. The periodic cell is 10.75 by 10.75 Å at 120°, with about 10 Å of vacuum along z. For this record each method relaxed all but the 57 held atoms again, in that same cell, by our quasi-Newton optimiser on VASP's forces, to 0.015 eV/Å unless a doubt says otherwise.", "dft": "Plane-wave PAW DFT in VASP 6.6.1, with a cutoff of 520 eV, the Γ point alone, Gaussian smearing of 0.01 eV, a dipole correction, and no spin unless a note says so. A value is r²SCAN+rVV10's unless it names another method.", "vibrations": "Each method's force constants are from central differences of its forces, at ±0.03 Å, or ±0.015 Å for an H on C, N, O, F or another H. Only the atoms whose positions are listed move: the top's ending groups, and usually the atoms that hold them. The others are held in place, and atoms that a translation of the slab relates share their constants.", "bands": "A band gathers nearby modes with one assignment, and gives their summed intensity and their mean wavenumber, weighted by the intensities of r²SCAN+rVV10's modes. Another method's modes, and those with every moving H replaced by D, are matched by overlap, and left out where that is poor. Modes under 300 cm⁻¹ aren't given, nor the slab's own, nor most that are dark because like groups move out of phase. A band's coupling is the kinetic energy that the held neighbours would have as free masses, as a share of its own. It's stated from 4%, where the band is less sure, and the band is left out from 8%, or from 30% for a ligand's own motion. Some that are given still lie among the slab's own phonons, and would mix with them.", "assignments": "Our code makes the assignments, by each bond's share of the potential energy and the bends' kinetic energies. Shares are rough for bends, and for bonds in a ring or a bridge, so a name with a share under half is unsure too. “On” lists a group's bonded neighbours, and a dash says nothing of a bond's order. A group is called hydrogen-bonded if its H points towards a C, N, O or F within 2.2 Å, and weakly so within 2.6 Å. Those limits are 2.3 and 2.9 Å for a heavier chalcogen or halogen, and 1.8 and 2.05 Å for a hydride. A force constant is the Cartesian one between the bond's two atoms, along the bond, and not a valence one.", "intensities": "An intensity is the usual double-harmonic one, per mole of cells, for only the named directions of the field. The normal one is from the slope of the whole cell's dipole, so it includes the slab's screening, and is that for a field in the vacuum. That slope is found from the forces in fields of ±0.1 V/Å. The in-plane one sums both directions, from PBEsol's Born charges by perturbation theory, with no dipole correction. These are rough on so few k-points, and what their sum misses zero by is taken off the slab's own heavy atoms. ", "anharmonicity": "“With anharmonicity” is an estimate for stretches of H, which takes each bond as a Morse oscillator whose exponent is from DFT's forces at ±0.06 Å, with one exponent for all of a carbon's H. It's rough for hydrogen-bonded groups."}, "known_errors": ["Against 31 measured bands of groups on semiconductors, r²SCAN+rVV10's wavenumbers (with anharmonicity for stretches of H, and otherwise harmonic) are a median 0.6% off, or 12 cm⁻¹, with 12 too high. 30 are within 6%, and the worst is 7% off. Of 23 differences of 20 cm⁻¹ or more between like bands, 23 have the right sign, and their median error is 30%. That passed our marks, which were a median of 2.5%, nine in ten within 6%, four signs in five, and differences to 50%.", "Intensities weren't checked on surfaces. In 21 measured bands of 8 small gases, r²SCAN+rVV10's are a median 18% off, and lie between 0.7 and 1.6 times the measured ones, which are themselves unsure by 10 to 20%.", "On 10 structures, letting one more shell of atoms move moved the bands above 1200 cm⁻¹ by a median of under 0.1% (at most 0.9%), and moved or split the lower ones by a median 0.7% (at most 7.4%). The former's intensities of over 10 km/mol changed by a median of under 1% (at most 87%).", "On 10 structures, a cutoff of 800 eV with finer grids (or on a metal a finer k-mesh and semicore shells) moved the bands above 1200 cm⁻¹ by a median 0.4% (at most 0.9%), and moved or split the lower ones by a median 0.2% (at most 2.1%). The former's intensities of over 10 km/mol changed by a median 3% (at most 25%).", "Wavenumbers are unscaled, and are for this one structure at rest, with its periodic images moving in phase. Overtones, Fermi resonances, line widths, temperature, other conformers and sites, and coupling to groups that are held are all left out."], "doubts": ["Some of these results are doubtful; see the notes after them."], "on_this_surface": {"moving_atoms": "Al₁₂H₁₅O₁₂", "modes_given": "49 of 117", "bands": [{"assignment": "O–H stretch of weakly hydrogen-bonded OH on Al", "at": "O127", "modes": 1, "harmonic_per_cm": {"r²SCAN+rVV10": 3810, "rev-vdW-DF2": 3682, "PBEsol": 3693}, "with_anharmonicity_per_cm": 3623, "harmonic_with_D_per_cm": 2772, "normal_intensity_km_per_mol": {"r²SCAN+rVV10": 5.3, "rev-vdW-DF2": 4.6, "PBEsol": 7.4}, "bond_Å": {"r²SCAN+rVV10": 0.962, "rev-vdW-DF2": 0.972, "PBEsol": 0.973}, "force_constant_eV_per_Å2": 49.5, "hydrogen_bond": "2.43 Å from H to O"}, {"assignment": "O–H stretch of OH on Al", "at": "O106", "modes": 1, "harmonic_per_cm": {"r²SCAN+rVV10": 3796, "rev-vdW-DF2": 3665, "PBEsol": 3695}, "with_anharmonicity_per_cm": 3609, "harmonic_with_D_per_cm": 2764, "normal_intensity_km_per_mol": {"r²SCAN+rVV10": 9.4, "rev-vdW-DF2": 8.3, "PBEsol": 7.9}, "bond_Å": {"r²SCAN+rVV10": 0.962, "rev-vdW-DF2": 0.973, "PBEsol": 0.973}, "force_constant_eV_per_Å2": 49.5}, {"assignment": "O–H stretch of weakly hydrogen-bonded OH on Al", "at": "O113 O117 O120 O122 O129 O131", "modes": 6, "harmonic_per_cm": {"r²SCAN+rVV10": 3714, "rev-vdW-DF2": 3576, "PBEsol": 3557}, "range_per_cm": [3683, 3775], "by_field_per_cm": {"normal": 3727, "in_plane": 3713}, "with_anharmonicity_per_cm": 3521, "harmonic_with_D_per_cm": 2703, "normal_intensity_km_per_mol": {"r²SCAN+rVV10": 48, "rev-vdW-DF2": 38, "PBEsol": 40}, "in_plane_intensity_km_per_mol": {"PBEsol": 1300}, "bond_Å": {"r²SCAN+rVV10": 0.967, "rev-vdW-DF2": 0.978, "PBEsol": 0.98}, "force_constant_eV_per_Å2": 47.4, "hydrogen_bond": "2.37 Å from H to O"}, {"assignment": "O–H stretch of hydrogen-bonded OH on Al", "at": "O115", "modes": 1, "harmonic_per_cm": {"r²SCAN+rVV10": 3669, "rev-vdW-DF2": 3528, "PBEsol": 3483}, "with_anharmonicity_per_cm": 3469, "harmonic_with_D_per_cm": 2670, "normal_intensity_km_per_mol": {"r²SCAN+rVV10": 7.3, "rev-vdW-DF2": 8.9, "PBEsol": 6.3}, "in_plane_intensity_km_per_mol": {"PBEsol": 400}, "bond_Å": {"r²SCAN+rVV10": 0.97, "rev-vdW-DF2": 0.981, "PBEsol": 0.985}, "force_constant_eV_per_Å2": 46.1, "hydrogen_bond": "2.18 Å from H to O"}, {"assignment": "O–H stretch of hydrogen-bonded OH₂ on Al", "at": "O125", "modes": 1, "harmonic_per_cm": {"r²SCAN+rVV10": 3319, "rev-vdW-DF2": 3139, "PBEsol": 3072}, "with_anharmonicity_per_cm": 3080, "harmonic_with_D_per_cm": 2416, "normal_intensity_km_per_mol": {"r²SCAN+rVV10": 4.3, "rev-vdW-DF2": 3.4, "PBEsol": 2.9}, "in_plane_intensity_km_per_mol": {"PBEsol": 1100}, "bond_Å": {"r²SCAN+rVV10": 0.99, "rev-vdW-DF2": 1.005, "PBEsol": 1.01}, "force_constant_eV_per_Å2": 37.7, "hydrogen_bond": "1.90 Å from H to O"}, {"assignment": "O–H stretch of hydrogen-bonded OH₂ on Al", "at": "O109", "modes": 1, "harmonic_per_cm": {"r²SCAN+rVV10": 3060, "rev-vdW-DF2": 2882, "PBEsol": 2787}, "with_anharmonicity_per_cm": 2764, "harmonic_with_D_per_cm": 2233, "normal_intensity_km_per_mol": {"r²SCAN+rVV10": 5.1, "rev-vdW-DF2": 4.7, "PBEsol": 5.3}, "in_plane_intensity_km_per_mol": {"PBEsol": 2300}, "bond_Å": {"r²SCAN+rVV10": 1.003, "rev-vdW-DF2": 1.019, "PBEsol": 1.027}, "force_constant_eV_per_Å2": 32.7, "hydrogen_bond": "1.72 Å from H to O"}, {"assignment": "O–H stretch of hydrogen-bonded OH₂ on Al", "at": "O111", "modes": 1, "harmonic_per_cm": {"r²SCAN+rVV10": 2970, "rev-vdW-DF2": 2825, "PBEsol": 2745}, "with_anharmonicity_per_cm": 2657, "harmonic_with_D_per_cm": 2168, "normal_intensity_km_per_mol": {"r²SCAN+rVV10": 4.5, "rev-vdW-DF2": 3.8, "PBEsol": 3.4}, "in_plane_intensity_km_per_mol": {"PBEsol": 1200}, "bond_Å": {"r²SCAN+rVV10": 1.009, "rev-vdW-DF2": 1.023, "PBEsol": 1.03}, "force_constant_eV_per_Å2": 30.8, "hydrogen_bond": "1.70 Å from H to O"}, {"assignment": "O–H stretch of hydrogen-bonded OH₂ on Al", "at": "O111", "modes": 1, "harmonic_per_cm": {"r²SCAN+rVV10": 2809, "rev-vdW-DF2": 2644, "PBEsol": 2386}, "with_anharmonicity_per_cm": 2461, "harmonic_with_D_per_cm": 2056, "normal_intensity_km_per_mol": {"r²SCAN+rVV10": 3.2, "rev-vdW-DF2": 2.8, "PBEsol": 4.2}, "in_plane_intensity_km_per_mol": {"PBEsol": 4200}, "bond_Å": {"r²SCAN+rVV10": 1.018, "rev-vdW-DF2": 1.034, "PBEsol": 1.053}, "force_constant_eV_per_Å2": 28.1, "hydrogen_bond": "1.68 Å from H to O"}, {"assignment": "O–H stretch of hydrogen-bonded OH₂ on Al", "at": "O109", "modes": 1, "harmonic_per_cm": {"r²SCAN+rVV10": 2664, "rev-vdW-DF2": 2558, "PBEsol": 2317}, "harmonic_with_D_per_cm": 1952, "normal_intensity_km_per_mol": {"r²SCAN+rVV10": 3.0, "rev-vdW-DF2": 2.3, "PBEsol": 2.4}, "in_plane_intensity_km_per_mol": {"PBEsol": 2500}, "bond_Å": {"r²SCAN+rVV10": 1.027, "rev-vdW-DF2": 1.039, "PBEsol": 1.059}, "force_constant_eV_per_Å2": 25.6, "hydrogen_bond": "1.62 Å from H to O"}, {"assignment": "O–H stretch of hydrogen-bonded OH₂ on Al", "at": "O125", "modes": 1, "harmonic_per_cm": {"r²SCAN+rVV10": 2586, "rev-vdW-DF2": 2490, "PBEsol": 2232}, "harmonic_with_D_per_cm": 1896, "normal_intensity_km_per_mol": {"r²SCAN+rVV10": 2.4, "rev-vdW-DF2": 2.1, "PBEsol": 2.5}, "in_plane_intensity_km_per_mol": {"PBEsol": 3000}, "bond_Å": {"r²SCAN+rVV10": 1.032, "rev-vdW-DF2": 1.044, "PBEsol": 1.065}, "force_constant_eV_per_Å2": 24.2, "hydrogen_bond": "1.59 Å from H to O"}, {"assignment": "scissor of OH₂ on Al", "at": "O125", "modes": 1, "harmonic_per_cm": {"r²SCAN+rVV10": 1604, "rev-vdW-DF2": 1548, "PBEsol": 1518}, "harmonic_with_D_per_cm": 1164, "normal_intensity_km_per_mol": {"r²SCAN+rVV10": 15, "rev-vdW-DF2": 12, "PBEsol": 11}, "in_plane_intensity_km_per_mol": {"PBEsol": 120}}, {"assignment": "scissor of OH₂ on Al", "at": "O109 O111", "modes": 2, "harmonic_per_cm": {"r²SCAN+rVV10": 1548, "rev-vdW-DF2": 1496, "PBEsol": 1456}, "range_per_cm": [1527, 1548], "harmonic_with_D_per_cm": 1127, "normal_intensity_km_per_mol": {"r²SCAN+rVV10": 32, "rev-vdW-DF2": 27, "PBEsol": 21}, "in_plane_intensity_km_per_mol": {"PBEsol": 58}}, {"assignment": "rock of OH₂ on Al", "at": "O109 O111 O125", "share_percent": 79, "modes": 3, "harmonic_per_cm": {"r²SCAN+rVV10": 1143, "rev-vdW-DF2": 1128, "PBEsol": 1183}, "range_per_cm": [1121, 1157], "harmonic_with_D_per_cm": 835, "normal_intensity_km_per_mol": {"r²SCAN+rVV10": 25, "rev-vdW-DF2": 16, "PBEsol": 28}, "in_plane_intensity_km_per_mol": {"PBEsol": 1000}}, {"assignment": "wag of OH₂ on Al", "at": "O109 O111", "share_percent": 73, "modes": 2, "harmonic_per_cm": {"r²SCAN+rVV10": 1065, "rev-vdW-DF2": 1057, "PBEsol": 1095}, "range_per_cm": [1047, 1068], "harmonic_with_D_per_cm": 793, "normal_intensity_km_per_mol": {"r²SCAN+rVV10": 280, "rev-vdW-DF2": 240, "PBEsol": 190}, "in_plane_intensity_km_per_mol": {"PBEsol": 420}}, {"assignment": "wag of OH₂ on Al", "at": "O125", "share_percent": 73, "modes": 1, "harmonic_per_cm": {"r²SCAN+rVV10": 997, "rev-vdW-DF2": 990, "PBEsol": 1025}, "normal_intensity_km_per_mol": {"r²SCAN+rVV10": 30, "rev-vdW-DF2": 30, "PBEsol": 38}, "in_plane_intensity_km_per_mol": {"PBEsol": 240}}, {"assignment": "bend of OH on Al", "at": "O115 O117 O120 O122 O129 O131", "share_percent": 69, "mixed_with": "torsion of OH₂ on Al (14%)", "modes": 5, "harmonic_per_cm": {"r²SCAN+rVV10": 925, "rev-vdW-DF2": 916, "PBEsol": 946}, "range_per_cm": [883, 941], "harmonic_with_D_per_cm": 677, "normal_intensity_km_per_mol": {"r²SCAN+rVV10": 92, "rev-vdW-DF2": 84, "PBEsol": 99}, "in_plane_intensity_km_per_mol": {"PBEsol": 690}}, {"assignment": "bend of OH on Al", "at": "O113 O117 O120 O122 O127 O129", "share_percent": 62, "mixed_with": "torsion of OH₂ on Al (13%); Al–O stretch of OH on Al (11%)", "modes": 5, "harmonic_per_cm": {"r²SCAN+rVV10": 814, "rev-vdW-DF2": 808, "PBEsol": 817}, "range_per_cm": [781, 844], "by_field_per_cm": {"normal": 789, "in_plane": 820}, "harmonic_with_D_per_cm": 618, "normal_intensity_km_per_mol": {"r²SCAN+rVV10": 75, "rev-vdW-DF2": 240, "PBEsol": 150}, "in_plane_intensity_km_per_mol": {"PBEsol": 440}}, {"assignment": "Al–O stretch of OH on Al", "at": "O106 O113 O115 O117 O120 O127 O131", "share_percent": 37, "mixed_with": "bend of OH on Al (36%); motion of the slab's own bonds (18%)", "modes": 2, "harmonic_per_cm": {"r²SCAN+rVV10": 797, "rev-vdW-DF2": 789, "PBEsol": 774}, "range_per_cm": [788, 806], "by_field_per_cm": {"normal": 791, "in_plane": 801}, "normal_intensity_km_per_mol": {"r²SCAN+rVV10": 280, "rev-vdW-DF2": 60, "PBEsol": 180}, "in_plane_intensity_km_per_mol": {"PBEsol": 210}, "bond_Å": {"r²SCAN+rVV10": 1.758, "rev-vdW-DF2": 1.775, "PBEsol": 1.773}, "force_constant_eV_per_Å2": 16.7}, {"assignment": "torsion of OH₂ on Al", "at": "O125", "share_percent": 36, "mixed_with": "Al–O stretch of OH on Al (24%)", "modes": 1, "harmonic_per_cm": {"r²SCAN+rVV10": 759, "rev-vdW-DF2": 750, "PBEsol": 799}, "normal_intensity_km_per_mol": {"r²SCAN+rVV10": 4.5, "rev-vdW-DF2": 30, "PBEsol": 5.0}, "in_plane_intensity_km_per_mol": {"PBEsol": 220}}, {"assignment": "Al–O stretch of OH on Al", "at": "O106 O113 O115 O117 O120 O122 O127 O129 O131", "mixed_with": "motion of the slab's own bonds (13%)", "modes": 8, "harmonic_per_cm": {"r²SCAN+rVV10": 706, "rev-vdW-DF2": 681, "PBEsol": 683}, "range_per_cm": [692, 739], "harmonic_with_D_per_cm": 714, "normal_intensity_km_per_mol": {"r²SCAN+rVV10": 7.4, "rev-vdW-DF2": 7.2, "PBEsol": 7.7}, "in_plane_intensity_km_per_mol": {"PBEsol": 500}, "bond_Å": {"r²SCAN+rVV10": 1.762, "rev-vdW-DF2": 1.778, "PBEsol": 1.777}, "force_constant_eV_per_Å2": 16.3}, {"assignment": "torsion of OH on Al", "at": "O115", "share_percent": 60, "mixed_with": "torsion of OH₂ on Al (20%)", "modes": 1, "harmonic_per_cm": {"r²SCAN+rVV10": 648, "rev-vdW-DF2": 642, "PBEsol": 658}, "normal_intensity_km_per_mol": {"r²SCAN+rVV10": 1.9, "rev-vdW-DF2": 0.8, "PBEsol": 0.1}}, {"assignment": "Al–O stretch of OH₂ on Al", "at": "O109 O111 O125", "share_percent": 62, "mixed_with": "motion of the slab's own bonds (19%)", "modes": 3, "harmonic_per_cm": {"r²SCAN+rVV10": 603, "rev-vdW-DF2": 591, "PBEsol": 605}, "range_per_cm": [599, 608], "by_field_per_cm": {"normal": 607, "in_plane": 602}, "harmonic_with_D_per_cm": 592, "normal_intensity_km_per_mol": {"r²SCAN+rVV10": 9.5, "rev-vdW-DF2": 8.4, "PBEsol": 6.7}, "in_plane_intensity_km_per_mol": {"PBEsol": 39}, "bond_Å": {"r²SCAN+rVV10": 1.847, "rev-vdW-DF2": 1.861, "PBEsol": 1.842}, "force_constant_eV_per_Å2": 9.5}], "strongest_left_out_for_their_coupling": ["torsion of OH on Al"], "agreement": "rev-vdW-DF2's wavenumbers lie a mean 2.9% below r²SCAN+rVV10's, and it agrees on the order of 33 of 33 pairs of bands 20 to 200 cm⁻¹ apart. PBEsol's wavenumbers lie a mean 3.6% below r²SCAN+rVV10's, and it agrees on the order of 32 of 33 pairs of bands 20 to 200 cm⁻¹ apart.", "positions_Å": "Al85 -0.88 4.64 13.83; Al86 -0.93 7.76 13.73; Al87 1.76 0.01 13.71; Al88 1.80 3.07 13.83; Al89 -3.57 -3.09 13.82; Al90 -0.89 10.84 13.82; Al91 -0.90 -4.64 13.83; Al92 -0.87 -1.56 13.80; Al93 -3.57 0.00 13.75; Al94 -3.59 3.12 13.84; Al95 -3.56 6.21 13.81; Al96 -0.94 1.56 13.80; O106 -0.95 4.51 15.57; H107 -0.24 4.92 16.08; H108 -3.11 2.86 16.11; O109 -1.19 7.82 15.55; H110 -1.18 8.78 15.84; O111 1.52 0.07 15.54; H112 0.65 -0.41 15.77; O113 1.80 2.70 15.55; H114 1.52 1.04 15.81; O115 -3.50 -2.83 15.57; H116 -2.77 -3.30 16.00; O117 -0.84 10.45 15.54; H118 -0.13 10.88 16.03; H119 -0.29 -4.96 16.05; O120 -1.01 -4.52 15.58; H121 2.54 3.04 16.07; O122 -0.67 -1.41 15.55; H123 -0.42 -2.25 15.97; H124 -2.51 0.17 15.88; O125 -3.37 -0.24 15.58; H126 -3.36 -1.26 15.77; O127 -3.83 3.19 15.57; H128 -3.09 5.57 15.98; O129 -3.37 6.39 15.56; H130 -2.07 7.34 15.76; O131 -1.19 1.48 15.53; H132 -0.95 2.31 15.98"}, "notes_on_the_results": {"doubts": ["r²SCAN+rVV10's force constants on this surface are noisy, as two that should be equal differ by 1.5 eV/Å²."]}, "run_times": ["r²SCAN+rVV10 relaxation in VASP, after a rough warm-up in PBEsol (132 atoms): 4,934 s on 32 vCPUs (AMD EPYC).", "r²SCAN+rVV10 force constants and dipole derivatives by finite differences in VASP, after a rough warm-up in PBEsol, 5 runs (132 atoms): 6,679 to 15,434 s each on 32 vCPUs (AMD EPYC, Intel Xeon).", "r²SCAN+rVV10 forces in two fields along the normal in VASP, after a rough warm-up in PBEsol (132 atoms): 633 s on 32 vCPUs (AMD EPYC).", "rev-vdW-DF2 relaxation in VASP, after a rough warm-up in PBEsol (132 atoms): 2,699 s on 16 vCPUs (AMD EPYC).", "rev-vdW-DF2 force constants and dipole derivatives by finite differences in VASP, after a rough warm-up in PBEsol, 5 runs (132 atoms): 3,989 to 6,831 s each on 16 vCPUs (AMD EPYC, Intel Xeon).", "rev-vdW-DF2 forces in two fields along the normal in VASP, after a rough warm-up in PBEsol (132 atoms): 595 s on 16 vCPUs (AMD EPYC).", "PBEsol relaxation in VASP, after a rough warm-up in PBEsol (132 atoms): 2,332 s on 16 vCPUs (AMD EPYC).", "PBEsol force constants and dipole derivatives by finite differences in VASP, after a rough warm-up in PBEsol, 5 runs (132 atoms): 1,538 to 5,668 s each on 16 vCPUs (AMD EPYC, Intel Xeon).", "PBEsol Born charges by perturbation theory in VASP, after a rough warm-up in PBEsol (132 atoms): 4,831 s on 16 vCPUs (AMD EPYC).", "PBEsol forces in two fields along the normal in VASP, after a rough warm-up in PBEsol (132 atoms): 363 s on 16 vCPUs (AMD EPYC)."]}